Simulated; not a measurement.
{"what": "The passage of one Sn atom through monolayer 1H-MoS₂ with two S vacancies, one in each face and as close as they can be.", "series": ["Metals through monolayer 1H-MoS₂ with two S vacancies, one in each face and as close as they can be (the metal changes)", "Sn through openings in monolayer 1H-MoS₂ (the opening changes)", "Sn through sheets with two chalcogen vacancies, one in each face and as close as they can be (the sheet changes)"], "method": "Plane-wave PAW DFT in our DFT code, with a smooth cutoff about 450 eV, Gaussian smearing of 0.01 eV, a dipole correction and a search for lower electronic states at each minimum and top. Structures, and every value that names no other method, are from r²SCAN+rVV10 on Γ alone, at its own lattice constant. The values of HSE06+rVV10, rev-vdW-DF2, RPBE are single points at those structures, and not their own minima or saddles. HSE06's rVV10 has our DFT code's own fitted damping. RPBE has no dispersion. Each value under energies includes the change that r²SCAN+rVV10 gave on a Γ-centred 3×3 k-mesh. The periodic cell is neutral, with one guest, and the sheet free-standing, with no substrate, metal film or field. Energies are static, with no zero-point or thermal terms, and with collinear spin and no spin–orbit coupling.", "search": "The learned potential PET-MAD-S 1.6 proposed the structures: it dropped the atom on up to ten spots of each face (or of one, where they're alike) and put it at 16 random places in the sheet, all within 2.4 Å of the defect's middle, and relaxed 11 ways through, of which 2 had their minima relaxed in DFT. The minima and tops given here were then relaxed in r²SCAN+rVV10, with every atom free and the cell fixed, the tops by a climbing elastic band. The atom was also dropped into the widest channel in r²SCAN+rVV10 itself. The path is the lowest over all those hops, which may be joined through copies by symmetry. Hops that looked far lower than the highest weren't climbed. No path was tried on which the atom stays behind in place of one of the sheet's, so a lower route may exist. Bands were split at their relaxed dips, which then count as stops. The landings and the path were chosen on the coarser k-mesh. In choosing the deepest minimum, one more within 0.15 eV of the lowest was also compared on the finer one.", "lab_check": "The barriers are unchecked, as we found no measured one for a metal's passage through a known opening. Against related measurements, mostly on supported sheets or bulk crystals, r²SCAN+rVV10 missed two of our marks. Taking a top under the free atom's energy plus 0.3 eV as passable, it gave 4 of 5 reported outcomes (3 of them inferred with DFT's help), but not the only one that was blocked, Au at bilayer silica. For K on graphene it gave a binding 46% (0.46 eV) stronger, and a height just over 7% lower, than those on graphite, against marks of 25% and 7%. It met our marks on 6 bond lengths in graphene's holes (1.2% off on average; 4 are EXAFS fits of N-doped carbon powders) and on adatoms' sites and magnetism (5 of 6 right, but not Co's site).", "known_errors": "The search can miss a lower path or minimum. A second one, with other random starts and twice the effort, moved 5 of 58 random cases' barriers by over 0.1 eV: one down by 0.4 eV (53%), and four up by 8 to 14%. Another learned potential led DFT to a barrier over 0.1 eV lower in 2 of 27 (by 4 to 5%), and to such a deeper minimum in 1 of 28 (by 7% of its binding). Cells about twice as large moved 10 barriers by 0.05 eV on average (1.5% of their mean, but 45% of the smallest), and their binding energies by up to 7%, though the cases that depend most on the k-mesh weren't among them. In 4 cases VASP, on the same structures, differed by up to 0.02 eV in the barrier (at most 8%) and up to 0.13 eV in the binding energy (29% of that one).", "definitions": "A minimum counts if the guest has pulled none of the sheet's atoms from its place and lies within 3.2 Å of the defect's axis, or else only where no other was found. A landing is the lowest such one that an atom dropped from that side relaxed into, which can lie within the sheet, or at which the proposed paths stopped at over 2.1 Å from the middle on that side, if the way from there has the same top. A barrier is the path's top over that landing, so it leaves out the energy to get away again afterwards. The binding energy is the free atom's and the empty sheet's, less that of the deepest minimum that counts, which needn't lie on the path. A height is over the sheet's middle plane, as that lies about the atom. The solid metal is β-Sn.", "empty_sheet": {"cell": "Mo27S52", "unstrained_lattice_constant_A": 3.172, "faces_are_alike": true, "widest_straight_channel_radius_to_the_nuclei_A": 1.73, "cell_moment_muB": {"r²SCAN+rVV10": 0.0, "HSE06+rVV10": 0.0, "rev-vdW-DF2": 0.0, "RPBE": 0.0}, "highest_filled_and_lowest_empty_level_from_the_upper_vacuum_eV": {"r²SCAN+rVV10": [-6.07, -4.88], "HSE06+rVV10": [-6.38, -4.7]}, "about": "This is the lowest form that was found from starts near the plain cut. One whose atoms have hopped to other sites could be lower.", "largest_move_as_the_opening_relaxed_A": 0.18}, "free_atom_moment_muB": {"r²SCAN+rVV10": 2.0, "HSE06+rVV10": 2.0, "rev-vdW-DF2": 2.0, "RPBE": 2.0}, "outcome": "In r²SCAN+rVV10 the cell's moment is 2 μB at the upper landing and 0 at the top, so the barrier assumes that the spin changes freely on the way.", "energies": {"barrier_from_above_eV": {"r²SCAN+rVV10": 3.72, "HSE06+rVV10": 3.27, "rev-vdW-DF2": 3.72, "RPBE": 4.02}, "binding_energy_eV": {"r²SCAN+rVV10": 3.1, "HSE06+rVV10": 3.47, "rev-vdW-DF2": 3.02, "RPBE": 2.2}, "top_over_the_free_atom_eV": {"r²SCAN+rVV10": 0.63, "HSE06+rVV10": -0.2, "rev-vdW-DF2": 0.7, "RPBE": 1.82}, "deepest_minimum_over_the_solid_metal_eV": {"r²SCAN+rVV10": 0.29}, "top_over_the_solid_metal_eV": {"r²SCAN+rVV10": 4.02}, "deepest_minimum_over_an_adatom_on_the_perfect_sheet_eV": {"r²SCAN+rVV10": -1.91, "HSE06+rVV10": -2.31, "rev-vdW-DF2": -1.81, "RPBE": -1.57}, "top_over_an_adatom_on_the_perfect_sheet_eV": {"r²SCAN+rVV10": 1.81, "HSE06+rVV10": 0.96, "rev-vdW-DF2": 1.9, "RPBE": 2.45}}, "agreement": {"barrier_from_above": "The 4 functionals span 0.75 eV (20% of r²SCAN+rVV10's value), and agree on the sign.", "binding_energy": "The 4 functionals span 1.27 eV (41% of r²SCAN+rVV10's value), and agree on the sign.", "top_over_the_free_atom": "The 4 functionals span 2.02 eV (321% of r²SCAN+rVV10's value), and differ in sign."}, "rates": {"about": "log₁₀ of the passages a second of an atom at the upper landing, by Arrhenius's law with an assumed, and not calculated, attempt frequency of 10¹³ per second. It leaves out getting away on the far side, and the atom's leaving by easier ways.", "at_100_C": {"r²SCAN+rVV10": -37.2, "HSE06+rVV10": -31.2, "rev-vdW-DF2": -37.2, "RPBE": -41.3, "spread_in_decades": 10.1}, "at_400_C": {"r²SCAN+rVV10": -14.9, "HSE06+rVV10": -11.5, "rev-vdW-DF2": -14.9, "RPBE": -17.1, "spread_in_decades": 5.6}}, "landing_from_above": {"height_A": 2.41, "nearest_neighbours_A": {"Mo": [2.96, 2.96, 2.96]}, "guest_hirshfeld_moment_muB": 0.28, "guest_bader_charge_e": 0.51, "largest_move_of_a_sheet_atom_A": 0.07, "cell_moment_muB": {"r²SCAN+rVV10": 2.0, "HSE06+rVV10": 2.0, "rev-vdW-DF2": 2.0, "RPBE": 2.0}, "highest_filled_and_lowest_empty_level_from_the_upper_vacuum_eV": {"r²SCAN+rVV10": [-5.48, -4.91], "HSE06+rVV10": [-5.79, -4.75]}}, "top_of_the_path": {"height_A": 0.99, "nearest_neighbours_A": {"Mo": [2.57, 2.59, 2.59]}, "guest_hirshfeld_moment_muB": 0.0, "guest_bader_charge_e": 0.18, "sheet_bonds_made": ["Mo–S from 4.14 to 2.55 Å"], "largest_move_of_a_sheet_atom_A": 1.48, "cell_moment_muB": {"r²SCAN+rVV10": 0.0, "HSE06+rVV10": 0.0, "rev-vdW-DF2": 0.0, "RPBE": 0.0}, "highest_filled_and_lowest_empty_level_from_the_upper_vacuum_eV": {"r²SCAN+rVV10": [-5.77, -5.19], "HSE06+rVV10": [-6.04, -5.04]}, "energy_of_bending_the_sheet_alone_eV": 4.72}, "path": {"about": "From above to below, in r²SCAN+rVV10, without the finer mesh. Energies count from the landing from above, and the images' include the smearing's entropy.", "steps": [{"minimum_eV": 0.0, "height_A": 2.41, "nearest_neighbours_A": {"Mo": [2.96, 2.96, 2.96]}}, {"hop": "a copy of another by symmetry", "top_eV": 3.7, "images_height_A": [2.41, 2.14, 1.79, 1.39, 0.99, -0.0], "images_eV": [0.0, 0.64, 1.91, 3.42, 3.7, 3.52], "images_cell_moment_muB": [2.0, 2.0, 2.0, 0.0, 0.0, 0.0]}, {"minimum_eV": 3.52, "height_A": 0.0, "nearest_neighbours_A": {"Mo": [2.51, 2.54, 2.54]}}, {"hop": "climbed", "top_eV": 3.7, "images_height_A": [0.0, -0.99, -1.39, -1.79, -2.14, -2.41], "images_eV": [3.52, 3.7, 3.42, 1.91, 0.64, 0.0], "images_cell_moment_muB": [0.0, 0.0, 0.0, 2.0, 2.0, 2.0]}, {"minimum_eV": 0.0, "height_A": -2.41, "nearest_neighbours_A": {"Mo": [2.96, 2.96, 2.96]}}], "crosses_this_far_from_the_axis_A": 0.8, "higher_paths_tops_eV": [3.79, 4.99]}, "structures": {"about": "Cartesian positions in Å, from r²SCAN+rVV10, of the guest and of 24 of the sheet's atoms about its way.", "cell": [[14.276, 8.242, 0.0], [-14.276, 8.242, 0.0], [0.0, 0.0, 17.0]], "empty": ["Mo 3.12 -1.80 0.00", "Mo 1.43 0.82 0.00", "S 3.05 0.02 1.55", "S 3.05 0.02 -1.55", "Mo 4.71 0.92 0.00", "Mo -1.43 0.82 0.00", "Mo -3.15 3.62 0.00", "S -1.54 2.63 1.55", "S -1.54 2.63 -1.55", "Mo 0.00 3.60 0.00", "S 1.54 2.63 1.55", "S 1.54 2.63 -1.55", "Mo 3.15 3.62 0.00", "Mo -1.56 -4.54 0.00", "Mo -3.12 -1.80 0.00", "S -1.51 -2.65 1.55", "S -1.51 -2.65 -1.55", "Mo 1.56 -4.54 0.00", "Mo 0.00 -1.65 0.00", "S 1.51 -2.65 1.55", "S 1.51 -2.65 -1.55", "Mo -4.71 0.92 0.00", "S -3.05 0.02 1.55", "S -3.05 0.02 -1.55"], "landing_from_above": ["Sn 0.00 0.00 2.43", "Mo 3.14 -1.81 0.02", "Mo 1.49 0.86 0.02", "S 3.10 0.01 1.57", "S 3.08 0.00 -1.54", "Mo 4.73 0.92 0.00", "Mo -1.49 0.86 0.01", "Mo -3.16 3.64 0.00", "S -1.56 2.68 1.57", "S -1.54 2.67 -1.54", "Mo 0.00 3.62 0.02", "S 1.56 2.68 1.57", "S 1.54 2.67 -1.54", "Mo 3.16 3.64 0.00", "Mo -1.57 -4.55 0.00", "Mo -3.14 -1.81 0.02", "S -1.54 -2.69 1.57", "S -1.54 -2.67 -1.54", "Mo 1.57 -4.56 0.00", "Mo 0.00 -1.72 0.02", "S 1.54 -2.69 1.57", "S 1.54 -2.67 -1.54", "Mo -4.73 0.92 0.00", "S -3.10 0.02 1.57", "S -3.08 0.00 -1.54"], "top_of_the_path": ["Sn 0.58 0.34 1.09", "Mo 3.17 -1.90 0.08", "Mo 2.68 1.55 0.26", "S 3.52 -0.18 1.73", "S 3.23 -0.04 -1.45", "Mo 5.04 0.69 0.01", "Mo -1.78 0.81 0.13", "Mo -3.18 3.62 0.00", "S -1.65 2.73 1.61", "S -1.55 2.61 -1.47", "Mo -0.06 3.70 0.08", "S 1.60 3.14 1.73", "S 1.58 2.82 -1.45", "Mo 3.11 4.02 0.01", "Mo -1.66 -4.59 -0.01", "Mo -3.21 -1.85 0.04", "S -1.69 -2.83 1.65", "S -1.63 -2.71 -1.56", "Mo 1.55 -4.57 0.00", "Mo -0.19 -1.95 0.13", "S 1.54 -2.79 1.61", "S 1.48 -2.65 -1.47", "Mo -4.80 0.86 -0.01", "S -3.29 -0.05 1.65", "S -3.17 -0.06 -1.56"]}, "run_times": ["relaxation with r²SCAN+rVV10 in our DFT code (3 atoms): 6 s on 8 vCPUs (AMD EPYC).", "starting structures, relaxed by the learned potential PET-MAD-S 1.6 (79 atoms): 47 s on 4 vCPUs (AMD EPYC).", "r²SCAN+rVV10 relaxations in our DFT code, with searches for lower electronic states, 18 runs (79 to 80 atoms): 88 to 365 s each on 16 vCPUs (AMD EPYC).", "a search for resting places and paths, by the learned potential PET-MAD-S 1.6 (80 atoms): 896 s on 8 vCPUs (AMD EPYC).", "r²SCAN+rVV10 climbing elastic band in our DFT code, with a search for lower electronic states at its top, 4 runs (80 atoms): 1,115 to 2,814 s each on 16 vCPUs (AMD EPYC).", "single points in our DFT code, with searches for lower electronic states, by r²SCAN+rVV10, rev-vdW-DF2, RPBE, 5 runs (1 to 80 atoms): 136 to 978 s each on 16 vCPUs (AMD EPYC).", "HSE06+rVV10 single point in our DFT code, started from r²SCAN+rVV10's, with searches for lower electronic states, 2 runs (1 to 80 atoms): 23 to 43 s each on one H200.", "HSE06+rVV10 single point in our DFT code, started from r²SCAN+rVV10's, with searches for lower electronic states, 2 runs (79 to 80 atoms): 34 to 65 s each on one H100.", "single points in our DFT code, with searches for lower electronic states, by r²SCAN+rVV10 (79 atoms): 123 s on 16 vCPUs (AMD EPYC).", "r²SCAN+rVV10 relaxation of the solid metal in our DFT code (2 atoms): 20 s on 8 vCPUs (AMD EPYC)."]}